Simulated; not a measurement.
{"formula": "AgPdIrF6", "space_group": "P4_2nm", "property": "magnetic ordering temperature, exchange couplings and magnons", "method": {"name": "r²SCAN fit to collinear orders' energies, with a classical Monte Carlo", "program": "The DFT code and UppASD 6.0.2", "known_error": "On insulators in our tests, it came within a quarter of the measured ordering temperature for 8 of 17, and was mostly too high."}, "notes": ["These values belong to the calculated collinear order, which may well not be the real one, and another order would have others.", "The couplings are from the energies of collinear orders, with the relaxed crystal held. 12 runs were made, in cells of up to 36 atoms. The k-meshes have 32 to 64 points.", "The model leaves out anisotropy, which can hold a collinear order against a small gain.", "The Curie–Weiss temperature is much rougher than an ordering temperature, and can have the wrong sign where couplings compete.", "A coupling's neighbours are the number of such pairs that an atom of its first site has, on average.", "With the same couplings, quantum spins S would have mean-field and Curie–Weiss temperatures (S + 1)/S times as large as these classical ones.", "The values leave out spin–orbit coupling.", "The remaining notes are on the crystal's structure and ground state.", "The ground state's band edges weren't searched for again with spin–orbit coupling, so its gap with that may be too wide. The ground state's two gaps alone don't show whether spin–orbit coupling has inverted the bands.", "With spin–orbit coupling a gap in r²SCAN is usually too narrow, unless the bands are inverted, so it needn't be nearer the real one than the gap without.", "r²SCAN can choose the wrong magnetic order, or give one to a crystal that really has none."], "caution": "Some of these results are doubtful; see the notes after them.", "values": {"neel_temperature_K": null, "mean_field_temperature_K": null, "curie_weiss_temperature_K": -74, "model_keeps_the_order": false, "magnon_bandwidth_meV": null, "mean_spins_with_what_they_induce_μB": {"Pd": 2.0}, "chief_couplings": [{"pair": "Pd–Pd", "distance_Å": 5.0, "neighbours": 4, "spins": "half opposed", "J_meV": -0.17}, {"pair": "Pd–Pd", "distance_Å": 6.28, "neighbours": 4, "spins": "half opposed", "J_meV": -1.38}, {"pair": "Pd–Pd", "distance_Å": 6.28, "neighbours": 4, "spins": "half opposed", "J_meV": 0.22}, {"pair": "Pd–Pd", "distance_Å": 7.07, "neighbours": 2, "spins": "opposed", "J_meV": -6.98}]}, "structure": {"cell": {"a": 5.001, "c": 10.388}, "sites": [["Ag", "2a", 0, 0, 0], ["Pd", "2a", 0, 0, 0.3293], ["Ir", "2a", 0, 0, 0.6661], ["F", "4c", 0.1745, 0.1745, 0.5137], ["F", "4c", 0.1878, 0.1878, 0.8119], ["F", "4c", 0.2166, 0.2166, 0.171]], "relaxed_in": "r²SCAN", "starting_structure": "a calculated one from the Alexandria database"}, "ground_state": {"method": "r²SCAN", "program": "dft", "energy_above_hull_meV_per_atom": 58, "magnetic_order": "antiferromagnetic"}, "notes_on_the_results": {"notes": ["They are fitted to E = −Σ J e·e over pairs of unit vectors, so a positive J favours parallel spins. There are 4 couplings, out to 7.1 Å, which take in those of longer bonds. The fit has no separate term for one bond within that reach, at 7.07 Å, so its coupling is either missing or taken in by others. The fit misses the energies by 0.04 meV per spin, where those energies span 17 meV per spin.", "All of one atom's couplings add up to: Pd +14.0 meV. In such a sum each counts as positive where it favours this order. In the model, parallel spins lie 17 meV per spin above this order, with the structure held.", "Cooled in UppASD, the model ends in a spiral or canted state, 0.18 meV per spin below this order. That gain is 2.5% of the cooled state's energy. In that state the Pd–Pd pairs at 6.28 Å that are opposed in this order have a mean cosine of 0.00, and the Pd–Pd pairs at 6.28 Å that are parallel in this order have a mean cosine of 0.00.", "In a classical Monte Carlo (UppASD) the cooled state orders at 6.5 K, against 55 K in mean field. Since that state isn't the collinear order that was calculated, neither of its temperatures is given as a value. In one direction its order has next to no stiffness, since its layers or chains are hardly coupled or since couplings cancel, and a lone layer or chain of such spins never quite orders. So the Monte Carlo's figure is only an estimate: the temperature at which the order spreads across the finite sample that was simulated, or across one of its layers. Whether and where the real crystal orders would depend on its anisotropy and on quantum fluctuations, which are left out.", "The remaining notes are on the crystal's structure and ground state.", "Without a U, the gap in r²SCAN of a compound with moments on an open d shell can be several times too narrow."]}, "run_times": {"this_property": ["r²SCAN single point, 10 runs (36 atoms, spin-polarised): from 16 s to 35 s (both of those: 32 k-points) on 16 vCPUs (AMD EPYC), summing to 4.3 min.", "r²SCAN single point, 2 runs (18 atoms, 64 k-points, spin-polarised): 31 to 36 s each on 4 vCPUs (AMD EPYC).", "UppASD, classical Heisenberg Monte Carlo temperature scan with the model's ground state (4 spins and 28 couplings per cell, supercells of some thousands of spins): 61 s on 16 vCPUs (AMD EPYC).", "Together these used 90 vCPU-minutes."]}}